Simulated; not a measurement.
{"formula": "V5As", "space_group": "Cmmm", "property": "Bader charges", "method": {"name": "r²SCAN, with Bader's analysis of the density", "program": "our DFT code", "known_error": "In our tests on over 100 crystals, our DFT code's and VASP's mean charges of an element differed by 0.01 e in the median, and by about 0.3 e at most, in perchlorates, where our DFT code's match a calculation with all the electrons."}, "notes": ["Sites are numbered by element in the order of the structure's list, and are given only where an element's atoms differ by 0.05 e or more.", "A Bader charge is not an oxidation state: in a salt it's usually smaller, and in an alloy it also counts how the atoms share the space.", "Our own script averages the atoms' charges, and gives any maximum of the density on a bond between two like atoms of a non-metal or metalloid to those atoms.", "Electrons between the atoms, as in an electride, count as an atom's unless the density has a maximum there."], "caution": "The crystal's structure or ground state is in some doubt; see the notes after the results.", "structure": {"cell": {"a": 4.095, "b": 12.174, "c": 3.199}, "sites": [["V", "2a", 0, 0, 0], ["V", "4i", 0, 0.3306, 0], ["V", "4j", 0, 0.1613, 0.5], ["As", "2c", 0.5, 0, 0.5]], "relaxed_in": "r²SCAN", "starting_structure": "a calculated one from the Alexandria database"}, "values": {"mean_charges_e": {"V": 0.27, "As": -1.37}, "charges_of_unlike_sites_e": {"V1": 0.41, "V2": 0.26, "V3": 0.22}, "mean_basin_volumes_Å3": {"V": 12.3, "As": 18.4}}, "ground_state": {"method": "r²SCAN", "program": "our DFT code", "energy_above_hull_meV_per_atom": 74, "magnetic_order": "ferromagnetic"}, "notes_on_the_results": {"notes": ["The remaining notes are on the crystal's structure and ground state.", "DFT often gives a metal weak moments that the real one lacks, so this one's may not be real."]}, "run_times": {"this_property": ["Our DFT code, r²SCAN single point with Bader charges (6 atoms, 1,080 k-points, spin-polarised): 91 s on 4 vCPUs (AMD EPYC)."]}}